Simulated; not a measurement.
{"formula": "Fr2MnBr5", "space_group": "I4mm", "property": "refractive index and optical absorption", "method": {"name": "r²SCAN+U+rVV10 by independent particles, moved to HSE06's gap, without excitons, local fields, phonons or spin–orbit coupling", "program": "dft", "known_error": "We have no test on magnets, and in our tests on 54 other crystals with direct gaps over 1.2 eV, it missed the refractive index measured below the gap by 3% on average."}, "notes": ["In a magnet one shift for all transitions is crude, and those within an ion's own shell, which colour many such crystals, are missing.", "Spin–orbit coupling, which is left out, narrows the band gap by an estimated 0.07 eV, and may move the onsets by as much.", "HSE06 can hold up moments and open a false gap in a compound that is really a metal, as many with one d electron or a mixed valence are.", "The onsets share the error of HSE06's gap. We have no test on such magnets, and in our tests on 44 magnetic insulators of 3d metals HSE06 missed the measured gap by 0.7 eV on average.", "Coordinates of k are in the reciprocal axes of the conventional cell.", "The remaining notes are on the crystal's structure and ground state.", "Nearly all the compounds of Fr from which the hull is built are copies of like elements' compounds, so a missing competing phase is likelier than usual.", "In our tests on five chlorides and bromides, the gap in r²SCAN with a U was up to 1.5 eV too narrow.", "r²SCAN+U+rVV10 can choose the wrong magnetic order, or give one to a crystal that really has none."], "values": {"refractive_index_at_long_wavelengths": 2.02, "electronic_permittivity": 4.06, "refractive_index_at_589_nm": 1.74, "refractive_index_at_589_nm_by_polarisation": {"across c": 1.88, "along c": 1.55}, "birefringence_at_long_wavelengths": 0.262, "birefringence_at_589_nm": 0.326, "abbe_number": null, "onset_of_direct_absorption_at_1_per_μm_eV": 1.6, "onset_above_band_gap_eV": 0.36, "onset_of_direct_absorption_at_10_per_μm_eV": 1.62, "direct_absorption_at_589_nm_per_μm": 19, "efficiency_of_an_ideal_solar_cell_0.5_μm_thick_by_direct_absorption_percent": 20.7}, "structure": {"cell": {"a": 7.681, "c": 10.521}, "sites": [["Fr", "4b", 0, 0.5, 0], ["Mn", "2a", 0, 0, 0.213], ["Br", "2a", 0, 0, 0.972], ["Br", "8c", 0.2254, 0.2254, 0.2529]], "relaxed_in": "r²SCAN+U+rVV10 (U = 1.7 eV on Mn)", "starting_structure": "a guess, made by putting other elements into another crystal's structure, with its cell estimated from like compounds, by learned potentials and a fit to DFT's volumes"}, "ground_state": {"method": "r²SCAN+U+rVV10", "program": "dft", "energy_above_hull_meV_per_atom": 46, "magnetic_order": "ferromagnetic"}, "notes_on_the_results": {"notes": ["Every transition is moved up by 0.79 eV, which makes the least direct gap 1.60 eV, as in HSE06. The band gap in HSE06 is 1.24 eV, and without phonons nothing is absorbed between the two.", "The transition across r²SCAN+U+rVV10's least direct gap, at a point near k = (0.14, 0.14, 0), is weak: its Kane energy 2|p|²/m is 0.05 eV, as a mean over polarisations (0.07 across c and 0.03 along c). The first transition at that point whose mean Kane energy is 1 eV or more lies 2.55 eV higher. But absorption is strong just above that gap, so the transition across the least direct gap doesn't describe the edge.", "Up to 9 eV, the mean ε₂, smoothed by 0.1 eV, has peaks of 4.1 at 1.7 eV, 1.9 at 4.0 eV, 1.7 at 5.1 eV and 1.7 at 5.6 eV.", "Light of 589 nm lies above the direct gap, so the index there is the real part of a complex one, which we haven't tested and which can change fast with the wavelength. The mean index doesn't rise from 656 nm to 486, where it is 1.96 and 1.17, so it has no Abbe number.", "Sunlight (AM1.5G) offers 38.0 mA/cm² above the band gap of 1.24 eV, of which a film 500 nm thick on a mirror, with no reflection at its front, absorbs 24.0 by direct transitions. With only the radiative loss of a perfect absorber with that gap, a film's efficiency would be 20.7%. With so indirect a gap a real film also absorbs with a phonon's help, as silicon does, and could be far more efficient."]}, "run_times": {"this_property": ["HSE06 single point with band energies (8 atoms, 3×3×3 k-mesh, bands at 6 k-points, spin-polarised): 50 s on 16 vCPUs (Intel Xeon).", "r²SCAN+U+rVV10 single point with independent-particle optics, 2 runs (8 atoms, 256 k-points, spin-polarised): 75 s (1 k-point for the optics, 20 empty bands) and 4.6 min (58 empty bands, k·p interpolation between the k-points) on 16 vCPUs (Intel Xeon).", "Together these used 1.8 vCPU-hours."]}}